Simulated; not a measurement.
{"formula": "Cu2(PO4)(OH)", "space_group": "P2_1/c", "property": "refractive index and optical absorption", "method": {"name": "r²SCAN by independent particles, moved to HSE06's gap, without excitons, local fields, phonons or spin–orbit coupling", "program": "dft", "known_error": "We have no test on magnets, and in our tests on 54 other crystals with direct gaps over 1.2 eV, it missed the refractive index measured below the gap by 3% on average."}, "notes": ["The onsets share the error of HSE06's gap. In our tests on nine magnetic oxides of copper, HSE06's gap was always wider than the measured one, by 1.4 eV on average.", "The remaining notes are on the crystal's structure and ground state.", "r²SCAN can choose the wrong magnetic order, or give one to a crystal that really has none."], "caution": "Some of these results are doubtful; see the notes after them.", "values": {"refractive_index_at_long_wavelengths": 1.78, "electronic_permittivity": 3.17, "refractive_index_at_589_nm": 1.83, "refractive_index_at_589_nm_by_polarisation": {"along b": 1.77, "at 12° from a": 1.83, "at 48° from c": 1.89}, "birefringence_at_long_wavelengths": 0.106, "birefringence_at_589_nm": 0.126, "abbe_number": 20, "onset_of_direct_absorption_at_1_per_μm_eV": 3.88, "onset_above_band_gap_eV": 0.05, "onset_of_direct_absorption_at_10_per_μm_eV": 3.96, "direct_absorption_at_589_nm_per_μm": 0, "efficiency_of_an_ideal_solar_cell_0.5_μm_thick_by_direct_absorption_percent": 0.1}, "structure": {"cell": {"a": 5.872, "b": 8.401, "c": 9.928, "beta": 126.01}, "sites": [["Cu", "4e", 0.1197, 0.1247, 0.1382], ["Cu", "4e", 0.2488, 0.5015, 0.9989], ["H", "4e", 0.4091, 0.2097, 0.4225], ["P", "4e", 0.2397, 0.749, 0.2321], ["O", "4e", 0.1023, 0.7262, 0.8225], ["O", "4e", 0.1322, 0.5895, 0.1315], ["O", "4e", 0.1468, 0.6148, 0.6022], ["O", "4e", 0.377, 0.1029, 0.3761], ["O", "4e", 0.4411, 0.2479, 0.1436]], "relaxed_in": "r²SCAN", "starting_structure": "a measured one from the Crystallography Open Database"}, "ground_state": {"method": "r²SCAN", "program": "dft", "energy_above_hull_meV_per_atom": 3, "magnetic_order": "antiferromagnetic"}, "notes_on_the_results": {"notes": ["Every transition is moved up by 2.66 eV, which makes the least direct gap 3.83 eV, as in HSE06. That is also its band gap.", "The transition across r²SCAN's least direct gap is forbidden or nearly so: its Kane energy 2|p|²/m is under 0.01 eV. No transition at that point up to 3.0 eV higher has a mean Kane energy of 1 eV.", "Some polarisation reaches 1 per μm at 3.87 eV, and at 3.96 eV all of them do, a spread of 0.09 eV. The first polarisation lies nearly perpendicular to the bc plane and the last at 15° from c, 84° apart.", "Up to 11 eV, the mean ε₂, smoothed by 0.1 eV, has 5 peaks, of which the lowest in energy and the most prominent are 2.6 at 4.2 eV, 2.1 at 5.0 eV, 1.3 at 6.0 eV and 1.3 at 7.0 eV.", "The shift exceeds the gap that it corrects, so the strength of the absorption near the edge is uncertain. Where that absorption is strong, the index is uncertain too, even at long wavelengths. In a magnet one shift for all transitions is crude, and those within an ion's own shell, which colour many such crystals, are missing. Local fields, which are strong in a molecule or a molecular ion, would lower the index most along its bonds, and can halve the birefringence.", "The remaining notes are on the crystal's structure and ground state.", "The crystal's relaxation began in space group Pnnm with 36 atoms in the primitive cell, and didn't keep that symmetry.", "Without a U, the gap in r²SCAN of a compound with moments on an open d shell can be several times too narrow."]}, "run_times": {"this_property": ["HSE06 single point with band energies (72 atoms, 6 k-points, bands at 6 k-points, spin-polarised): 2.0 min on 32 vCPUs (AMD EPYC).", "r²SCAN single point with independent-particle optics (72 atoms, 64 k-points, 480 bands, k·p interpolation between the k-points, spin-polarised): 5.8 min on 16 vCPUs (AMD EPYC).", "r²SCAN single point with independent-particle optics (72 atoms, 64 k-points, 1 k-point for the optics, 87 empty bands, spin-polarised): 5.4 min on 16 vCPUs (AMD EPYC).", "Together these used 4.1 vCPU-hours."]}}